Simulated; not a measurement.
{"material": "amorphous Sb₃₅As₁₇Te₄₈", "family": "infrared chalcogenide glasses", "design": {"base": "Te", "second": "As", "second_percent": 17, "third": "Sb", "third_percent": 35, "fourth": null, "fourth_percent": 0}, "nominal_atomic_percent": {"As": 17.0, "Sb": 35.0, "Te": 48.0}, "method": "One cell of this glass, which learned potentials quenched from the melt and DFT then relaxed. One cell's values scatter about the glass's. The melts were cooled under a load, which was chosen to bring six trial glasses near their measured densities. So fast a quench leaves more disorder than a real glass has, and the composition may really crystallise or unmix. VASP then calculated the cells in r²SCAN+rVV10 at one k-point, without spin. A cell counts as relaxed if no force is over 0.15 eV/Å. A learned potential proposes how the ions follow a strain or a field, and directions in which it slides are pinned. That can leave one cell's modulus a fifth too high. The moduli are Voigt's averages, an upper bound. Neighbours are counted within 0.4 Å of the sum of their covalent radii but not across four-membered rings, and their means are over the atoms. The mean bond length averages each kind of bond's median. The formation energy is from the elements' crystals and molecules, whose runs had their own cutoff and k-meshes, with no correction. The electrons' responses are plain r²SCAN's. The spectrum is of independent electrons on a finer mesh, with the empty bands raised by HSE06's shift. Tauc's line is fitted where α is 100,000 to 400,000 per cm. The index is at 1550 nm, from that spectrum alone. The index leaves out the defects' absorption, below the Tauc gap or under 0.25 eV in r²SCAN. A nearly gapless cell's index can be a fifth from the others'.", "check_against_measurements": {"summary": "Against measurements on chalcogenide films and glasses, this method's mean error, and its root-mean-square error in a change, were: density 3% low and 4% (32 cases, and 1 with no value); Young's modulus 14% low and 20% (32 cases); index 7% high and 11% (18 cases); dielectric constant κ 4% high and 24% (8 cases, and 2 with no value); Tauc gap 22% low and 29% (27 cases). Over amorphous materials of all sorts, they were 1% high and 2% for 50 bond lengths, and 1% high and 13% for 53 coordination numbers. Between like materials the Tauc gap did no better than predicting no change. There were too few cases to judge dielectric constant κ. No formation energy or thermal conductivity was compared.", "properties": {"density": {"bar": "met", "least_change_taken_as_resolved": "10%"}, "Young's modulus": {"bar": "missed, with an error in a change of 20%, against a bar of 13% and 44% for predicting no change", "least_change_taken_as_resolved": "22%"}, "refractive index": {"bar": "missed, with an error in a change of 11%, against a bar of 3.5% and 22% for predicting no change", "least_change_taken_as_resolved": "13%"}, "mean bond length": {"bar": "missed, with an error in a change of 2.7% among films, against a bar of 2% and 22% for predicting no change", "least_change_taken_as_resolved": "4%"}, "mean coordination number": {"bar": "missed, with an error in a change of 13% (15% among films), against a bar of 10% and 69% for predicting no change", "least_change_taken_as_resolved": "17%"}}, "failed": {"Tauc gap, between like materials": "an error in a change of 29%, against a bar of 9% and 24% for predicting no change"}}, "atoms_in_the_cell": {"As": 17, "Sb": 35, "Te": 48}, "density_g_per_cm3": 5.854, "youngs_modulus_gpa": 23.088, "mean_coordination": 2.7, "mean_bond_length_angstrom": 2.818, "formation_energy_ev_per_atom": 0.03, "bulk_modulus_gpa": 19.851, "shear_modulus_gpa": 8.838, "failures": [], "structure_from_the_learned_potential": {"cubic_cell_side_angstrom": 14.754, "positions_angstrom": {"As": [[3.993, 7.315, 8.684], [12.327, 8.204, 3.398], [7.088, 5.567, 1.737], [2.212, 0.62, 14.731], [2.771, 13.973, 12.747], [9.96, 9.307, 11.139], [2.458, 2.981, 11.994], [12.848, 13.054, 4.27], [12.962, 10.022, 1.867], [2.6, 9.506, 5.883], [0.762, 2.288, 13.647], [2.463, 0.741, 10.828], [13.411, 7.467, 11.331], [11.068, 13.438, 2.649], [14.436, 8.848, 0.297], [1.399, 4.722, 10.599], [6.22, 7.631, 0.659]], "Sb": [[7.488, 2.932, 8.796], [1.273, 10.899, 14.287], [4.804, 6.961, 11.222], [9.209, 4.395, 0.607], [8.437, 6.645, 3.814], [8.209, 10.766, 12.597], [4.315, 11.781, 4.428], [10.637, 5.108, 8.755], [3.993, 4.215, 2.411], [12.467, 6.157, 1.669], [0.896, 11.346, 6.887], [5.076, 1.385, 5.783], [11.143, 6.134, 11.938], [5.42, 13.877, 13.061], [14.416, 4.578, 4.11], [0.079, 11.435, 3.182], [9.376, 10.616, 5.389], [11.455, 13.021, 13.437], [6.83, 12.678, 1.498], [4.983, 3.935, 12.864], [11.262, 11.174, 9.737], [0.319, 5.958, 12.786], [1.895, 7.455, 2.178], [12.614, 9.32, 13.085], [8.134, 9.07, 9.027], [1.939, 4.327, 5.967], [0.714, 9.581, 10.171], [8.663, 1.632, 12.898], [9.011, 1.726, 4.99], [10.994, 0.2, 8.357], [14.067, 0.265, 5.819], [11.397, 1.339, 2.308], [4.532, 10.034, 7.789], [5.701, 6.026, 7.087], [14.008, 3.33, 9.704]], "Te": [[12.405, 8.844, 8.392], [7.457, 7.866, 13.103], [12.77, 4.092, 12.936], [7.801, 0.517, 7.266], [13.218, 5.339, 7.69], [3.986, 6.363, 14.663], [5.856, 13.122, 10.347], [13.634, 13.952, 8.685], [10.561, 2.471, 10.087], [2.293, 8.395, 12.208], [6.535, 10.447, 3.205], [9.557, 8.933, 2.651], [11.677, 1.934, 6.218], [10.537, 7.262, 14.624], [9.764, 11.383, 0.251], [2.728, 10.271, 2.017], [6.607, 8.674, 6.198], [14.159, 1.453, 2.999], [6.424, 3.271, 4.185], [5.592, 12.576, 6.828], [1.914, 13.571, 5.546], [14.124, 11.473, 11.835], [12.181, 11.066, 5.76], [2.382, 11.749, 9.302], [14.659, 0.787, 11.569], [3.934, 6.617, 4.061], [8.831, 4.394, 6.563], [5.229, 11.338, 14.31], [8.951, 13.509, 4.178], [5.758, 10.319, 10.661], [6.168, 1.65, 11.269], [4.653, 3.105, 8.073], [8.205, 4.487, 12.698], [14.592, 13.009, 0.846], [7.919, 1.751, 0.913], [0.053, 7.549, 4.43], [10.123, 8.081, 6.994], [1.124, 4.505, 1.645], [2.711, 2.206, 4.247], [4.696, 14.121, 2.869], [10.715, 4.9, 3.565], [4.538, 1.879, 0.274], [0.987, 2.18, 7.677], [9.48, 13.457, 11.461], [1.662, 7.585, 7.574], [7.144, 6.065, 9.583], [8.909, 11.735, 8.141], [11.722, 1.007, 14.241]]}}, "structure_relaxed_by_dft": {"cubic_cell_side_angstrom": 14.899, "positions_angstrom": {"As": [[4.046, 7.398, 8.606], [12.449, 8.302, 3.415], [7.113, 5.75, 1.749], [2.223, 0.54, 14.826], [2.774, 14.079, 12.802], [10.167, 9.392, 11.259], [2.466, 2.975, 12.089], [12.998, 13.176, 4.312], [13.084, 10.179, 1.919], [2.562, 9.594, 6.025], [0.824, 2.286, 13.835], [2.403, 0.749, 10.91], [13.604, 7.581, 11.502], [11.258, 13.518, 2.64], [14.557, 8.974, 0.36], [1.487, 4.805, 10.705], [6.26, 7.838, 0.638]], "Sb": [[7.529, 2.876, 8.829], [1.271, 11.038, 14.478], [4.732, 7.067, 11.1], [9.226, 4.464, 0.66], [8.539, 6.768, 3.841], [8.356, 10.859, 12.66], [4.32, 11.863, 4.502], [10.663, 5.102, 8.831], [4.139, 4.344, 2.504], [12.577, 6.269, 1.667], [0.898, 11.502, 6.995], [5.096, 1.445, 5.746], [11.299, 6.242, 12.052], [5.449, 13.851, 13.09], [14.662, 4.809, 4.245], [0.091, 11.499, 3.312], [9.526, 10.628, 5.474], [11.593, 13.241, 13.699], [6.746, 12.759, 1.449], [4.973, 3.688, 13.052], [11.449, 11.324, 9.864], [0.381, 5.99, 12.898], [2.007, 7.54, 2.066], [12.763, 9.416, 13.264], [8.324, 9.083, 9.151], [2.088, 4.485, 6.038], [0.648, 9.749, 10.275], [8.56, 1.515, 13.154], [9.132, 1.489, 5.008], [11.127, 0.269, 8.438], [14.196, 0.313, 5.855], [11.581, 1.292, 2.374], [4.558, 10.092, 7.925], [5.933, 6.001, 7.13], [14.236, 3.373, 9.73]], "Te": [[12.613, 8.966, 8.436], [7.55, 8.018, 13.228], [12.956, 4.175, 12.942], [7.812, 0.414, 7.265], [13.263, 5.306, 7.799], [4.051, 6.621, 14.742], [5.773, 13.086, 10.376], [13.741, 14.17, 8.759], [10.738, 2.504, 10.211], [2.285, 8.553, 12.238], [6.599, 10.601, 3.27], [9.643, 9.063, 2.663], [11.711, 1.987, 6.2], [10.606, 7.321, 14.785], [9.728, 11.556, 0.21], [2.724, 10.43, 2.044], [6.7, 8.731, 6.38], [14.295, 1.438, 3.034], [6.499, 3.302, 4.141], [5.629, 12.629, 6.919], [1.918, 13.758, 5.695], [14.146, 11.63, 12.022], [12.292, 11.187, 5.858], [2.371, 11.911, 9.407], [14.771, 0.842, 11.748], [3.95, 6.754, 4.099], [8.78, 4.392, 6.63], [5.223, 11.322, 14.388], [9.06, 13.572, 4.08], [5.785, 10.225, 10.769], [6.107, 1.608, 11.392], [4.753, 3.104, 8.131], [8.405, 4.347, 12.824], [14.835, 13.133, 0.985], [7.893, 1.857, 1.003], [0.059, 7.714, 4.392], [10.364, 8.105, 7.069], [1.128, 4.591, 1.745], [2.745, 2.358, 4.262], [4.634, 14.203, 2.947], [10.819, 5.041, 3.607], [4.471, 1.848, 0.369], [1.055, 2.3, 7.662], [9.967, 13.618, 11.44], [1.621, 7.721, 7.757], [7.183, 6.003, 9.736], [9.029, 11.747, 8.271], [11.708, 1.126, 14.425]]}}, "run_times": ["melt and quench on a learned NEP in LAMMPS, and an anneal on PET-MAD-S 1.6, 6 runs (100 atoms): 1,143 to 1,389 s each on 4 vCPUs (AMD EPYC).", "r²SCAN+rVV10 relaxation in VASP, 6 runs (100 atoms): 602 to 2,817 s each on 16 vCPUs (AMD EPYC).", "r²SCAN response to a field in VASP, with no result, 2 runs: 127 to 162 s each on 16 vCPUs (AMD EPYC, Intel Xeon).", "r²SCAN+rVV10 elastic constants in VASP, 6 runs (100 atoms): 1,146 to 1,497 s each on 16 vCPUs (AMD EPYC).", "HSE06 levels in VASP, 4 runs (100 atoms): 198 to 243 s each on 16 vCPUs (AMD EPYC).", "r²SCAN optical spectrum in VASP, 4 runs (100 atoms): 750 to 806 s each on 16 vCPUs (AMD EPYC).", "r²SCAN response to a field in VASP, 2 runs (100 atoms): 3,206 to 4,928 s each on 16 vCPUs (AMD EPYC).", "r²SCAN+rVV10 force constants in VASP, 2 runs (100 atoms): 549 to 992 s each on 16 vCPUs (AMD EPYC)."]}